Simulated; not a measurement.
{"formula": "AgGe2AsSe6", "space_group": "C2/c", "property": "effective masses", "method": {"name": "r²SCAN+rVV10 without spin–orbit coupling or phonons, as the bare bands' conductivity masses, averaged over each edge's carriers at 300 K", "program": "The DFT code and BoltzTraP2 26.3.1", "known_error": "In our tests against HSE06 with spin–orbit coupling, r²SCAN's mean masses were 8% off for the electrons of 12 semiconductors and 13% off for the holes of nine, which were mostly too light."}, "notes": ["A carrier's mass is the harmonic mean over directions.", "The distance to the next band is the least at one k-point, among the states within 0.1 eV of the edge.", "Coordinates of k are in the reciprocal axes of the conventional cell.", "The remaining notes are on the crystal's structure and ground state.", "r²SCAN+rVV10 puts Cu's and Ag's filled d levels too high, so such a compound's gap is typically 0.6 to 1.1 eV too narrow, and can close."], "structure": {"cell": {"a": 13.28, "b": 11.131, "c": 7.189, "beta": 109.12}, "sites": [["Ag", "4e", 0, 0.2207, 0.25], ["Ge", "8f", 0.2155, 0.4075, 0.1955], ["As", "4e", 0, 0.766, 0.25], ["Se", "8f", 0.0993, 0.0923, 0.6166], ["Se", "8f", 0.1343, 0.4442, 0.448], ["Se", "8f", 0.1524, 0.2099, 0.1102]], "relaxed_in": "r²SCAN+rVV10", "starting_structure": "a calculated one from the Alexandria database"}, "values": {"electron_mass_mₑ": 0.74, "electron_masses_by_direction_mₑ": {"at 7° from c": 0.59, "along b": 0.79, "at 7° from the normal to the bc plane": 0.94}, "electron_density_of_states_mass_mₑ": 1.1, "effective_density_of_conduction_states_at_300_K_per_cm3": 3e+19, "conduction_bottom_at": "near k = (0.09, 0, 0.03)", "distance_to_the_next_conduction_band_eV": 0.1, "hole_mass_mₑ": 0.88, "hole_masses_by_direction_mₑ": {"at 22° from c": 0.67, "at 22° from the normal to the bc plane": 0.81, "along b": 1.5}, "hole_density_of_states_mass_mₑ": 2.3, "effective_density_of_valence_states_at_300_K_per_cm3": 8.9e+19, "valence_top_at": "near k = (0, 0.8, 0)", "distance_to_the_next_valence_band_eV": 0.25}, "ground_state": {"method": "r²SCAN+rVV10", "program": "dft", "energy_above_hull_meV_per_atom": 71, "magnetic_order": "none"}, "run_times": {"this_property": ["r²SCAN+rVV10 single point with band energies, 7 runs (20 atoms, 48 k-points): from 23 s (bands at 1 k-point) to 2.0 min (bands at 320 k-points) on 16 vCPUs, summing to 7.3 min.", "BoltzTraP2, band interpolation and Boltzmann transport (20 atoms, 7 bands, 804 irreducible k-points): 27 s on 4 vCPUs (AMD EPYC).", "Together these used 2.0 vCPU-hours."]}}